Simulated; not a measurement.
{"material": "HfSeS on MoTe₂", "family": "stacked monolayers of transition-metal dichalcogenides", "design": {"first": "MoTe2", "second": "HfSeS"}, "what": "The band offsets of one monolayer on another. The barrier for an electron is the second sheet's conduction edge less the first's, and for a hole the first's valence edge less the second's. Where a sheet's two faces are of different elements, the one named last faces the other sheet. A polar sheet's free structure may be given either way up. No sheet's stability was tested. Structures are Cartesian, in Å.", "method": "Each free sheet is relaxed in r²SCAN+rVV10 within its structure type, after a rough relaxation in PBEsol. Its band edges against the vacuum are HSE06's, with r²SCAN's shift by spin–orbit coupling. A slightly strained common cell, relaxed in r²SCAN+rVV10, adds the dipole that joining makes. It stands for a twisted or incommensurate stack, on which the spacing and binding depend. The sheets' mixing of states and screening of each other are left out, as are excitons, and an alloy is one ordered cell. All is in VASP, without spin polarisation.", "check_against_measurements": {"summary": "Five measured barriers for electrons, all between dichalcogenides of Mo, W or Pt, were missed by 0.07 eV on average, and the difference between two that share a sheet by 0.13 eV, against 0.29 for predicting no change. Three are differences of excitons' energies that neglect their binding, so are probably too small (Baranowski 2017, Catanzaro 2023, Zhao 2024), one is converted from a valence offset (Li 2021, with Goryca 2019's gaps), and the only one from tunnelling spectra was missed by 0.26 eV (Zhang 2025). No polar sheet, no sheet of Zr, Hf or Pd, and no gap or binding energy was checked.", "properties": {"barrier for electrons": {"bar": "missed, with only five measured junctions and four independent changes, where it asks for six of each (their error in a change was 0.13 eV, against 0.29 for predicting none)", "least_change_taken_as_resolved": "0.3 eV"}}, "failed": {"barrier for holes": "an error in a change of 1.12 eV, against a bar of 0.35 and 1.07 for predicting no change, mostly through three doubtful measurements among nine"}}, "first": {"name": "MoTe2", "formula": "MoTe2", "structure_type": "trigonal prisms, like MoS₂", "edges_against_the_facing_vacuum_eV": {"r2SCAN": {"valence": -5.036, "conduction": -3.867}, "HSE06": {"valence": -5.216, "conduction": -3.713}, "HSE06_with_spin_orbit_shift": {"valence": -5.084, "conduction": -3.716}}, "edges_in_this_cell's_zone": ["K", "K"], "gap_eV": 1.367, "least_direct_gap_eV": 1.367, "vacuum_rise_from_far_to_facing_side_eV": 0.0, "before_relaxing": {"symbols": ["Te", "Mo", "Te"], "cell": [[3.5894, 0.0, 0.0], [-1.7947, 3.108512, 0.0], [0.0, 0.0, 17.58497]], "positions": [[0.0, 2.072341, 7.0], [0.0, 0.0, 8.792485], [0.0, 2.072341, 10.58497]]}, "relaxed": {"symbols": ["Te", "Mo", "Te"], "cell": [[3.542262, 0.0, 0.0], [-1.771131, 3.067689, 0.0], [0.0, 0.0, 17.591053]], "positions": [[-0.0, 2.045126, 7.0], [-0.0, 0.0, 8.795526], [-0.0, 2.045126, 10.591053]]}}, "second": {"name": "HfSeS", "formula": "HfSeS", "structure_type": "octahedra, like CdI₂", "edges_against_the_facing_vacuum_eV": {"r2SCAN": {"valence": -6.076, "conduction": -4.917}, "HSE06": {"valence": -6.325, "conduction": -4.769}, "HSE06_with_spin_orbit_shift": {"valence": -6.178, "conduction": -4.767}}, "edges_in_this_cell's_zone": ["Γ", "M"], "gap_eV": 1.411, "least_direct_gap_eV": 2.289, "vacuum_rise_from_far_to_facing_side_eV": -0.069, "before_relaxing": {"symbols": ["S", "Hf", "Se"], "cell": [[3.6465, 0.0, 0.0], [-1.82325, 3.157962, 0.0], [0.0, 0.0, 17.129279]], "positions": [[-0.0, 2.105308, 7.0], [0.0, 0.0, 8.438812], [1.82325, 1.052654, 10.129279]]}, "relaxed": {"symbols": ["S", "Hf", "Se"], "cell": [[3.689182, 0.0, 0.0], [-1.844591, 3.194925, 0.0], [0.0, 0.0, 16.992775]], "positions": [[-0.0, 2.12995, 7.0], [-0.0, 0.0, 8.385896], [1.844591, 1.064975, 9.992775]]}}, "alignment": "type II, with electrons in HfSeS and holes in MoTe₂, 0.43 eV apart", "barriers_from_first_into_second_eV": {"electron": -0.936, "hole": 0.98}, "stack": {"principal_strains": [[0.0003, 0.0003], [-0.0003, -0.0003]], "spacing_A": 3.586, "rigid_binding_meV_per_A2": 15.44, "rise_of_second_sheet_by_the_dipole_eV": 0.114, "before_relaxing": {"symbols": ["Te", "Mo", "Te", "Te", "Mo", "Te", "Te", "Mo", "Te", "Te", "Mo", "Te", "Te", "Mo", "Te", "Te", "Mo", "Te", "Te", "Mo", "Te", "Te", "Mo", "Te", "Te", "Mo", "Te", "Te", "Mo", "Te", "Te", "Mo", "Te", "Te", "Mo", "Te", "Te", "Mo", "Te", "S", "Hf", "Se", "S", "Hf", "Se", "S", "Hf", "Se", "S", "Hf", "Se", "S", "Hf", "Se", "S", "Hf", "Se", "S", "Hf", "Se", "S", "Hf", "Se", "S", "Hf", "Se", "S", "Hf", "Se", "S", "Hf", "Se", "S", "Hf", "Se"], "cell": [[12.775755, 0.0, 0.0], [-6.387877, 11.064128, 0.0], [0.0, 0.0, 24.075828]], "positions": [[-1.474125, 8.794563, 7.0], [-2.948251, 10.213041, 8.795526], [-1.474125, 8.794563, 10.591053], [1.965501, 7.943476, 7.0], [0.491375, 9.361954, 8.795526], [1.965501, 7.943476, 10.591053], [5.405127, 7.09239, 7.0], [3.931002, 8.510868, 8.795526], [5.405127, 7.09239, 10.591053], [8.844754, 6.241303, 7.0], [7.370628, 7.659781, 8.795526], [8.844754, 6.241303, 10.591053], [-0.491375, 5.390216, 7.0], [-1.965501, 6.808694, 8.795526], [-0.491375, 5.390216, 10.591053], [2.948251, 4.539129, 7.0], [1.474126, 5.957607, 8.795526], [2.948251, 4.539129, 10.591053], [6.387878, 3.688043, 7.0], [4.913752, 5.106521, 8.795526], [6.387878, 3.688043, 10.591053], [9.827504, 2.836956, 7.0], [8.353378, 4.255434, 8.795526], [9.827504, 2.836956, 10.591053], [0.491375, 1.985869, 7.0], [-0.98275, 3.404347, 8.795526], [0.491375, 1.985869, 10.591053], [3.931002, 1.134782, 7.0], [2.456876, 2.55326, 8.795526], [3.931002, 1.134782, 10.591053], [7.370628, 0.283696, 7.0], [5.896502, 1.702174, 8.795526], [7.370628, 0.283696, 10.591053], [4.422377, 10.496737, 7.0], [9.336129, 0.851087, 8.795526], [4.422377, 10.496737, 10.591053], [-4.913752, 9.64565, 7.0], [0.0, 0.0, 8.795526], [-4.913752, 9.64565, 10.591053], [4.568585, 7.546085, 14.083053], [3.503939, 9.390107, 15.468949], [2.439293, 7.546085, 17.075828], [7.762524, 5.702064, 14.083053], [6.697878, 7.546085, 15.468949], [5.633231, 5.702064, 17.075828], [-1.819292, 7.546085, 14.083053], [-2.883938, 9.390107, 15.468949], [-3.948585, 7.546085, 17.075828], [1.374646, 5.702064, 14.083053], [0.31, 7.546085, 15.468949], [-0.754646, 5.702064, 17.075828], [4.568585, 3.858043, 14.083053], [3.503939, 5.702064, 15.468949], [2.439293, 3.858043, 17.075828], [7.762524, 2.014021, 14.083053], [6.697878, 3.858043, 15.468949], [5.633231, 2.014021, 17.075828], [10.956462, 0.17, 14.083053], [9.891816, 2.014021, 15.468949], [8.82717, 0.17, 17.075828], [-1.819292, 3.858043, 14.083053], [-2.883939, 5.702064, 15.468949], [8.82717, 3.858043, 17.075828], [1.374646, 2.014021, 14.083053], [0.31, 3.858043, 15.468949], [-0.754646, 2.014021, 17.075828], [4.568585, 0.17, 14.083053], [3.503939, 2.014021, 15.468949], [2.439292, 0.17, 17.075828], [1.374646, 9.390107, 14.083053], [6.697877, 0.17, 15.468949], [-0.754646, 9.390107, 17.075828], [-5.013231, 9.390107, 14.083053], [0.31, 0.17, 15.468949], [5.633231, 9.390107, 17.075828]]}, "relaxed": {"symbols": ["Te", "Mo", "Te", "Te", "Mo", "Te", "Te", "Mo", "Te", "Te", "Mo", "Te", "Te", "Mo", "Te", "Te", "Mo", "Te", "Te", "Mo", "Te", "Te", "Mo", "Te", "Te", "Mo", "Te", "Te", "Mo", "Te", "Te", "Mo", "Te", "Te", "Mo", "Te", "Te", "Mo", "Te", "S", "Hf", "Se", "S", "Hf", "Se", "S", "Hf", "Se", "S", "Hf", "Se", "S", "Hf", "Se", "S", "Hf", "Se", "S", "Hf", "Se", "S", "Hf", "Se", "S", "Hf", "Se", "S", "Hf", "Se", "S", "Hf", "Se", "S", "Hf", "Se"], "cell": [[12.775755, 0.0, 0.0], [-6.387877, 11.064128, 0.0], [0.0, 0.0, 24.172537]], "positions": [[-1.473988, 8.794748, 7.000388], [-2.947275, 10.214284, 8.794829], [-1.472441, 8.796742, 10.592718], [1.965682, 7.94345, 7.000467], [0.492518, 9.36218, 8.796229], [1.966351, 7.9411, 10.59489], [5.405521, 7.09215, 7.0002], [3.931475, 8.509205, 8.795046], [5.407393, 7.090443, 10.588934], [8.844813, 6.241431, 7.000372], [7.37157, 7.659622, 8.794658], [8.848021, 6.243122, 10.591541], [-0.491343, 5.390186, 7.000503], [-1.964622, 6.809748, 8.795918], [-0.49147, 5.391192, 10.596132], [2.948307, 4.538954, 7.00047], [1.474021, 5.957134, 8.796301], [2.946691, 4.53913, 10.595005], [6.387991, 3.688026, 7.00032], [4.913986, 5.105142, 8.796178], [6.388659, 3.688352, 10.594391], [9.827299, 2.836848, 7.000336], [8.353236, 4.255684, 8.796439], [9.826801, 2.836251, 10.593198], [0.491372, 1.985895, 7.000162], [-0.984231, 3.405007, 8.795734], [0.487586, 1.986642, 10.58866], [3.931116, 1.135152, 7.00025], [2.455868, 2.553537, 8.795535], [3.92932, 1.137261, 10.590553], [7.370904, 0.283779, 7.000457], [5.896951, 1.702528, 8.79656], [7.370492, 0.282551, 10.594223], [4.422401, 10.496736, 7.000119], [9.335762, 0.850886, 8.795873], [4.42163, 10.493093, 10.586983], [-4.913664, 9.645721, 7.0], [-0.000749, 6.4e-05, 8.794158], [-4.912712, 9.647151, 10.58322], [4.565286, 7.548003, 14.18049], [3.504267, 9.389714, 15.565681], [2.438291, 7.546347, 17.172242], [7.760437, 5.701048, 14.177957], [6.698276, 7.546569, 15.565941], [5.631854, 5.702633, 17.172361], [-1.82032, 7.542497, 14.177148], [-2.884149, 9.39033, 15.565731], [-3.948273, 7.54537, 17.172218], [1.375068, 5.702743, 14.172954], [0.310124, 7.545865, 15.565066], [-0.755212, 5.702564, 17.172511], [4.567881, 3.857683, 14.174984], [3.503774, 5.702339, 15.565273], [2.43989, 3.858677, 17.172267], [7.76274, 2.014505, 14.175694], [6.697984, 3.858534, 15.565804], [5.633195, 2.01441, 17.171874], [10.957806, 0.17321, 14.181981], [9.892416, 2.013647, 15.565828], [8.825543, 0.170692, 17.172313], [-1.817852, 3.858239, 14.175146], [-2.883306, 5.702454, 15.565415], [8.827784, 3.857584, 17.172019], [1.377997, 2.013968, 14.181168], [0.30997, 3.858204, 15.565252], [-0.754454, 2.015029, 17.172239], [4.5701, 0.166934, 14.178355], [3.503265, 2.014107, 15.565856], [2.438825, 0.170827, 17.172537], [1.373174, 9.390217, 14.174878], [6.697802, 0.169421, 15.565611], [-0.75423, 9.389205, 17.172246], [-5.01436, 9.387982, 14.185052], [0.310012, 0.16975, 15.565845], [5.632875, 9.389883, 17.172459]]}}, "run_times": ["r²SCAN+rVV10 relaxation of a free sheet in VASP, on 9×9 k-points, 2 runs (3 atoms): 271 to 1,118 s each on 16 vCPUs (AMD EPYC, Intel Xeon).", "r²SCAN and HSE06 bands of a free sheet in VASP, on 18×18 k-points (3 atoms): 262 s on 16 vCPUs (Intel Xeon).", "r²SCAN bands of a free sheet with spin–orbit coupling in VASP, on 36×36 k-points (3 atoms): 440 s on 16 vCPUs (Intel Xeon).", "r²SCAN and HSE06 bands of a free sheet in VASP, on 12×12 k-points (3 atoms): 145 s on 16 vCPUs (Intel Xeon).", "r²SCAN bands of a free sheet with spin–orbit coupling in VASP, on 24×24 k-points (3 atoms): 318 s on 16 vCPUs (Intel Xeon).", "r²SCAN+rVV10 search for the stack's spacing in VASP, on 2×2 k-points (75 atoms): 2,216 s on 60 vCPUs (AMD EPYC).", "r²SCAN+rVV10 relaxation of the stack in VASP, on 2×2 k-points (75 atoms): 851 s on 60 vCPUs (Intel Xeon).", "r²SCAN+rVV10 energy and dipole of the stack in VASP, on 2×2 k-points (75 atoms): 636 s on 60 vCPUs (Intel Xeon).", "r²SCAN+rVV10 energy and dipole of the stack's lower sheet in VASP, on 2×2 k-points (39 atoms): 670 s on 60 vCPUs (AMD EPYC).", "r²SCAN+rVV10 energy and dipole of the stack's upper sheet in VASP, on 2×2 k-points (36 atoms): 635 s on 60 vCPUs (AMD EPYC)."]}